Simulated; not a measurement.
{"material": "amorphous In₆₇Zn₃₃ oxide", "family": "amorphous oxide semiconductors", "design": {"base": "In", "second": "Zn", "second_percent": 33, "third": null, "third_percent": 0, "fourth": null, "fourth_percent": 0}, "nominal_atomic_percent": {"In": 28.69, "O": 57.17, "Zn": 14.13}, "method": "One cell of this glass, which learned potentials quenched from the melt and DFT then relaxed. One cell's values scatter about the glass's. Springs kept the hot anions from pairing. So fast a quench leaves more disorder than a real glass has, and the composition may really crystallise or unmix. VASP then calculated the cells in r²SCAN+rVV10 at one k-point, without spin. A cell counts as relaxed if no force is over 0.15 eV/Å. A learned potential proposes how the ions follow a strain or a field, and directions in which it slides are pinned. That can leave one cell's modulus a fifth too high. The moduli are Voigt's averages, an upper bound. Neighbours are counted within 1.32 times the cation's usual distance to its three nearest anions, and their means are over the cations. The mean bond length averages each kind of bond's median. The formation energy is from the elements' crystals and molecules, whose runs had their own cutoff and k-meshes, with no correction. The electrons' responses are plain r²SCAN's. ε∞ is from our DFT code, by perturbation theory on a 3×3×3 mesh, with the cells as VASP had relaxed them. The ions' part of κ is VASP's, with Born charges from a finite field at one k-point. The spectrum is VASP's, of independent electrons on a 3×3×3 mesh, with the empty bands raised by HSE06's shift. Tauc's line is fitted where α is 30,000 to 200,000 per cm, and no gap is given where it ends well below the cells' lowest transitions. The index is at 633 nm, from our DFT code's ε∞, with that spectrum's dispersion.", "check_against_measurements": {"summary": "Against measurements on dense films and bulk glasses of oxides and oxynitrides, this method's mean error, and its root-mean-square error in a change, were: density 1% low and 5% (45 cases); Young's modulus 18% low and 21% (29 cases); index 1% high and 3% (34 cases); dielectric constant κ 3% low and 37% (76 cases); Tauc gap 13% low and 23% (31 cases, and 1 with no value). Over amorphous materials of all sorts, they were 1% high and 2% for 50 bond lengths, and 1% high and 13% for 53 coordination numbers. No formation energy or thermal conductivity was compared. Those cases had ε∞ from VASP's finite field at one k-point, so the index and κ with our DFT code's ε∞ haven't been compared with measurements.", "properties": {"density": {"bar": "met", "least_change_taken_as_resolved": "12%"}, "Young's modulus": {"bar": "missed, with an error in a change of 21% (23% among films), against a bar of 11% and 64% for predicting no change", "least_change_taken_as_resolved": "26%"}, "refractive index": {"bar": "missed, with an error in a change of 4.1% among films, against a bar of 3.5% and 19% for predicting no change", "least_change_taken_as_resolved": "7%"}, "dielectric constant κ": {"bar": "missed, with an error in a change of 37% (45% among films), against a bar of 15% and 90% for predicting no change", "least_change_taken_as_resolved": "57%"}, "mean bond length": {"bar": "missed, with an error in a change of 2.7% among films, against a bar of 2% and 22% for predicting no change", "least_change_taken_as_resolved": "4%"}, "mean coordination number": {"bar": "missed, with an error in a change of 13% (15% among films), against a bar of 10% and 69% for predicting no change", "least_change_taken_as_resolved": "17%"}}}, "atoms_in_the_cell": {"In": 28, "O": 56, "Zn": 14}, "density_g_per_cm3": 6.5, "youngs_modulus_gpa": 102.801, "mean_coordination": 5.071, "mean_bond_length_angstrom": 2.117, "formation_energy_ev_per_atom": -1.693, "static_dielectric_constant": 14.237, "refractive_index": 2.239, "bulk_modulus_gpa": 102.005, "shear_modulus_gpa": 38.588, "electronic_dielectric_constant": 4.565, "hse06_gap_between_levels_at_gamma_ev": 1.972, "failures": [], "structure_from_the_learned_potential": {"cubic_cell_side_angstrom": 10.904, "positions_angstrom": {"In": [[8.282, 8.086, 8.281], [0.104, 8.3, 5.378], [8.888, 4.718, 2.7], [3.508, 7.99, 4.291], [5.331, 8.282, 9.301], [4.347, 3.49, 4.306], [8.433, 7.078, 0.518], [9.841, 2.622, 5.729], [1.617, 5.342, 5.608], [1.502, 2.411, 10.397], [2.86, 5.164, 1.918], [5.289, 5.763, 6.728], [6.227, 9.205, 5.788], [9.568, 10.403, 10.589], [0.213, 10.896, 7.786], [8.644, 9.564, 3.535], [0.556, 7.67, 1.615], [7.903, 4.806, 8.435], [6.787, 1.376, 4.355], [2.996, 5.767, 9.494], [4.681, 3.091, 9.626], [9.655, 1.53, 2.499], [3.783, 8.653, 0.994], [6.305, 6.723, 3.154], [7.707, 0.408, 8.019], [8.846, 6.267, 5.736], [0.184, 7.256, 9.028], [2.726, 0.032, 5.751]], "O": [[0.763, 1.199, 2.468], [4.447, 7.09, 10.771], [9.242, 4.371, 6.925], [1.316, 6.429, 10.688], [5.96, 2.827, 0.394], [2.322, 7.046, 2.58], [2.097, 7.464, 5.685], [2.765, 3.586, 8.852], [3.682, 4.67, 6.058], [8.836, 0.927, 4.302], [8.876, 3.065, 1.38], [7.252, 5.583, 1.416], [3.663, 1.896, 5.674], [6.635, 0.467, 6.271], [10.136, 3.346, 3.796], [4.142, 6.952, 8.072], [5.374, 1.43, 8.516], [10.067, 6.009, 1.538], [6.2, 3.144, 5.352], [4.844, 8.213, 2.73], [7.259, 6.452, 7.224], [2.975, 10.101, 3.77], [10.18, 8.388, 10.883], [0.702, 10.268, 5.818], [6.575, 9.225, 7.863], [5.42, 7.226, 5.135], [7.73, 5.538, 4.168], [5.914, 4.364, 8.413], [5.037, 1.704, 3.092], [10.73, 6.243, 4.799], [8.373, 8.478, 5.298], [9.551, 1.383, 7.308], [1.833, 9.384, 1.08], [10.003, 7.495, 7.197], [1.317, 8.953, 8.451], [7.249, 8.478, 10.318], [5.175, 10.397, 1.142], [7.698, 8.18, 2.214], [8.99, 6.25, 9.501], [10.738, 3.558, 9.736], [0.482, 0.474, 10.011], [9.324, 9.894, 8.517], [7.992, 0.794, 10.015], [1.354, 5.826, 7.944], [10.763, 8.988, 3.273], [3.902, 4.584, 0.154], [4.055, 9.391, 6.219], [3.735, 9.573, 9.703], [3.378, 1.527, 10.673], [2.341, 4.188, 3.795], [1.363, 3.755, 1.21], [4.837, 5.043, 2.856], [6.507, 10.201, 3.891], [2.238, 0.829, 7.747], [0.867, 3.424, 6.342], [8.696, 10.714, 1.62]], "Zn": [[5.394, 2.022, 6.727], [1.307, 10.331, 2.787], [1.106, 2.991, 3.036], [7.729, 2.275, 0.151], [3.792, 0.417, 8.967], [2.587, 2.803, 7.072], [2.837, 8.286, 7.38], [1.793, 9.882, 10.117], [5.648, 4.662, 1.052], [4.756, 1.434, 1.153], [0.159, 4.243, 8.006], [4.766, 10.49, 3.091], [0.028, 4.857, 0.219], [6.923, 9.649, 1.084]]}}, "structure_relaxed_by_dft": {"cubic_cell_side_angstrom": 10.869, "positions_angstrom": {"In": [[8.253, 8.063, 8.246], [0.108, 8.274, 5.356], [8.876, 4.711, 2.706], [3.496, 7.965, 4.281], [5.32, 8.243, 9.277], [4.327, 3.488, 4.29], [8.411, 7.065, 0.523], [9.807, 2.612, 5.716], [1.607, 5.329, 5.585], [1.478, 2.392, 10.374], [2.853, 5.166, 1.896], [5.274, 5.73, 6.709], [6.199, 9.173, 5.766], [9.532, 10.366, 10.553], [0.202, 10.856, 7.753], [8.619, 9.539, 3.539], [0.557, 7.65, 1.618], [7.886, 4.777, 8.429], [6.768, 1.38, 4.339], [2.989, 5.739, 9.457], [4.66, 3.07, 9.601], [9.625, 1.527, 2.477], [3.769, 8.621, 0.999], [6.286, 6.703, 3.153], [7.65, 0.399, 7.999], [8.817, 6.244, 5.729], [0.187, 7.232, 9.006], [2.72, 0.038, 5.727]], "O": [[0.771, 1.209, 2.397], [4.441, 7.054, 10.751], [9.21, 4.352, 6.903], [1.328, 6.41, 10.668], [5.949, 2.812, 0.391], [2.333, 7.045, 2.582], [2.085, 7.442, 5.673], [2.739, 3.566, 8.835], [3.656, 4.65, 6.049], [8.814, 0.918, 4.286], [8.878, 3.08, 1.359], [7.239, 5.567, 1.417], [3.658, 1.89, 5.645], [6.603, 0.468, 6.241], [10.108, 3.322, 3.781], [4.137, 6.924, 8.05], [5.373, 1.414, 8.496], [10.043, 6.005, 1.548], [6.188, 3.159, 5.332], [4.844, 8.199, 2.726], [7.232, 6.424, 7.228], [2.96, 10.07, 3.756], [10.151, 8.36, 10.842], [0.695, 10.247, 5.781], [6.54, 9.203, 7.841], [5.397, 7.191, 5.127], [7.702, 5.512, 4.169], [5.897, 4.325, 8.38], [5.02, 1.716, 3.077], [10.69, 6.217, 4.76], [8.327, 8.453, 5.302], [9.497, 1.365, 7.28], [1.821, 9.349, 1.077], [9.98, 7.468, 7.17], [1.3, 8.934, 8.42], [7.234, 8.456, 10.285], [5.151, 10.363, 1.126], [7.684, 8.151, 2.225], [8.98, 6.213, 9.487], [10.665, 3.532, 9.701], [0.464, 0.484, 9.978], [9.291, 9.86, 8.483], [7.948, 0.776, 9.988], [1.354, 5.809, 7.919], [10.726, 8.962, 3.265], [3.899, 4.56, 0.146], [4.043, 9.36, 6.191], [3.716, 9.52, 9.664], [3.353, 1.498, 10.632], [2.333, 4.197, 3.778], [1.364, 3.754, 1.188], [4.823, 5.035, 2.851], [6.496, 10.174, 3.871], [2.229, 0.817, 7.718], [0.866, 3.402, 6.307], [8.672, 10.676, 1.617]], "Zn": [[5.378, 2.028, 6.709], [1.303, 10.314, 2.766], [1.113, 2.989, 3.019], [7.724, 2.285, 0.134], [3.785, 0.395, 8.925], [2.586, 2.799, 7.05], [2.83, 8.261, 7.37], [1.785, 9.87, 10.086], [5.641, 4.639, 1.055], [4.729, 1.424, 1.148], [0.16, 4.224, 7.981], [4.751, 10.458, 3.082], [10.868, 4.84, 0.212], [6.9, 9.625, 1.098]]}}, "run_times": ["r²SCAN response to a field in our DFT code, 4 runs (98 to 103 atoms): 27 to 32 s each on one H100."]}